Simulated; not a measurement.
{"formula": "TlCo2Br6", "space_group": "C2/c", "property": "Bader charges", "method": {"name": "r²SCAN+U+rVV10 (U = 2.3 eV on Co), with Bader's analysis of the density", "program": "our DFT code", "known_error": "In our tests on over 100 crystals, our DFT code's and VASP's mean charges of an element differed by 0.01 e in the median, and by about 0.3 e at most, in perchlorates, where our DFT code's match a calculation with all the electrons."}, "notes": ["Sites are numbered by element in the order of the structure's list, and are given only where an element's atoms differ by 0.05 e or more.", "A Bader charge is not an oxidation state: in a salt it's usually smaller, and in an alloy it also counts how the atoms share the space.", "Our own script averages the atoms' charges, and gives any maximum of the density on a bond between two like atoms of a non-metal or metalloid to those atoms.", "The values leave out spin–orbit coupling.", "The remaining notes are on the crystal's structure and ground state.", "In our tests on five chlorides and bromides, the gap in r²SCAN with a U was up to 1.5 eV too narrow.", "r²SCAN+U+rVV10 can choose the wrong magnetic order, or give one to a crystal that really has none."], "caution": "The crystal's structure or ground state is in some doubt; see the notes after the results.", "values": {"mean_charges_e": {"Tl": 0.89, "Co": 1.09, "Br": -0.51}, "charges_of_unlike_sites_e": {"Br1": -0.47, "Br2": -0.51, "Br3": -0.55}, "mean_basin_volumes_Å3": {"Tl": 25.3, "Co": 14.1, "Br": 36.9}}, "structure": {"cell": {"a": 13.479, "b": 12.1, "c": 6.932, "beta": 102.92}, "sites": [["Tl", "4e", 0, 0.1311, 0.25], ["Co", "8f", 0.1941, 0.4259, 0.2868], ["Br", "8f", 0.1355, 0.2653, 0.0914], ["Br", "8f", 0.1225, 0.0772, 0.653], ["Br", "8f", 0.1313, 0.4126, 0.5889]], "relaxed_in": "r²SCAN+U+rVV10 (U = 2.3 eV on Co)", "starting_structure": "a calculated one from the Alexandria database"}, "ground_state": {"method": "r²SCAN+U+rVV10", "program": "our DFT code", "energy_above_hull_meV_per_atom": 97, "magnetic_order": "antiferromagnetic"}, "notes_on_the_results": {"notes": ["The remaining notes are on the crystal's structure and ground state.", "The crystal's relaxation moved far from the starting structure."]}, "run_times": {"this_property": ["Our DFT code, r²SCAN+U+rVV10 single point with Bader charges (18 atoms, 75 k-points, spin-polarised): 1.9 min on 16 vCPUs (Intel Xeon)."]}}